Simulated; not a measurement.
{"formula": "SrIrAl3", "space_group": "Imma", "property": "electric field gradients and quadrupole couplings", "method": {"name": "r²SCAN", "program": "dft", "known_error": "These runs use's own PAW data, which differ from the ground state's."}, "notes": ["The gradients are for atoms at rest. Vzz is the tensor's principal value of largest size. A coupling is the size of eQVzz/h, for the isotope's tabulated quadrupole moment Q (Stone, IAEA, INDC(NDS)-0833, 2021). A site's number counts its element's sites in the structure's order.", "Spin–orbit coupling is left out, which can move the gradients at and beside Ir. In our tests it moved some heavy elements' by next to nothing, and Bi's in Bi₂Se₃ by over half."], "caution": "Some of these results are doubtful; see the notes after them.", "structure": {"cell": {"a": 6.191, "b": 9.609, "c": 7.202}, "sites": [["Sr", "4e", 0, 0.25, 0.4003], ["Ir", "4a", 0, 0, 0], ["Al", "4e", 0, 0.25, 0.9161], ["Al", "8g", 0.25, 0.553, 0.25]], "relaxed_in": "r²SCAN", "starting_structure": "a guess, made by putting other elements into a known structure and scaling its cell"}, "values": {"sites": {"Sr": {"Vzz_1e21_V_per_m2": 2.67, "asymmetry": 0.11, "isotope": "87Sr", "quadrupole_coupling_size_MHz": 19.7, "highest_NQR_line_MHz": 3.28}, "Ir": {"Vzz_1e21_V_per_m2": -9.71, "asymmetry": 0.58, "Vzz_axis": "along b", "isotope": "191Ir", "quadrupole_coupling_size_MHz": 192, "highest_NQR_line_MHz": 101}, "Al1": {"Vzz_1e21_V_per_m2": -5.02, "asymmetry": 0.16, "isotope": "27Al", "quadrupole_coupling_size_MHz": 17.8, "highest_NQR_line_MHz": 5.31}, "Al2": {"Vzz_1e21_V_per_m2": -6.22, "asymmetry": 0.58, "isotope": "27Al", "quadrupole_coupling_size_MHz": 22.1, "highest_NQR_line_MHz": 6.25}}}, "ground_state": {"method": "r²SCAN", "program": "dft", "energy_above_hull_meV_per_atom": 70, "magnetic_order": "none"}, "notes_on_the_results": {"notes": ["By Löwdin's projections in the DFT code, Ir's d orbitals hold 8.23 electrons, and dxy + dx²−y² − (dxz + dyz)/2 − dz² is −0.06, with z along the axis of Vzz. These counts move charge from anions to cations, so they compare only between sites with like neighbours, and to about 0.03 electron. A positive imbalance makes Vzz more positive, but uneven p orbitals, which aren't counted, often outweigh it.", "The gradient at Ir is less sure than the known error says.", "At Sr, Al1 and Al2, a coarser mesh of k-points may change the gradient by up to a quarter, or by 0.04 × 10²¹ V/m² where it is small."]}, "run_times": {"this_property": ["r²SCAN single point with electric field gradients (10 atoms, 1,728 k-points): 3.3 min on 4 vCPUs (Intel Xeon).", "r²SCAN single point with electric field gradients on a coarser k-mesh as a check (10 atoms, 1,008 k-points): 30 s on 4 vCPUs (Intel Xeon).", "r²SCAN single point (10 atoms, 8×8×8 k-mesh): 7 s on 16 vCPUs (AMD EPYC).", "Together these used 17 vCPU-minutes."]}}